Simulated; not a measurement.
{"film": "CoAl", "face": "CoAl(110)", "precursor": "Co(EtCp)2", "co_reactants": ["Al(CH3)2Cl", "H2"], "abbreviations": {"EtCpH": "1-ethylcyclopentadiene, C7H10", "EtCp": "ethylcyclopentadienyl, C7H9"}, "about": "A calculated cycle of thermal atomic layer deposition (ALD), in growth on one face of the film itself, so it says nothing of nucleation on another material. Its values are calculated, and use a measurement only where they say so. The precursor and the process may never have been tried, and volatility wasn't calculated. * marks an adsorbed species, (g) a gas and (s) a solid. Formulas show which atoms are joined, and no multiple bonds.", "caveat": "In rev-vdW-DF2's tests of this slab with Cl, CO and an adatom, a finer k-mesh than the energies' moved an energy of adsorption by up to 0.02 eV (0.8%), a wider cell (where the site was the same) by 0.006 eV (0.3%), and more held layers by 0.04 eV (1.9%), where the percentages are of those energies' mean size. The clean slab has no moment in rev-vdW-DF2, but r²SCAN+rVV10 has a magnetic state that is 41 meV an atom lower, which isn't used.", "series": ["Thermal ALD on CoAl(110) with Al(CH3)2Cl and then H2, in which the metal's precursor changes", "Thermal ALD on CoAl(110) from Co(EtCp)2, in which the co-reactant changes", "Thermal ALD from Co(EtCp)2 and Al(CH3)2Cl and then H2, in which the film or its face changes"], "conditions": "Co(EtCp)2 at 10 Pa for 2 s, then Al(CH3)2Cl at 100 Pa for 10 s, then H2 at 100 Pa for 10 s, each followed by 5 s in vacuum. Single Al(CH3)2Cl units are in equilibrium with larger molecules, which are taken to land as such units with no barrier.", "method": {"slab": "The slab was cut from the crystal at rev-vdW-DF2's lattice (a = 2.839 Å), and is 6.2 Å thick, with its lowest 50% of atoms held and Al and Co outermost. It's the face that NiAl and RhAl have lowest in rev-vdW-DF2, and its surface energy is 5% above that of CoAl's own lowest, (210), at the middle of the film's range of chemical potentials.", "dft": "Plane-wave PAW DFT in our DFT code. Each adsorbed fragment and each step was calculated alone on a slab about 11 to 14 Å wide. Learned potentials proposed poses and paths, and rev-vdW-DF2 gave the structures and the adsorbates' harmonic vibrations. r²SCAN+rVV10, optB88-vdW and RPBE are single points on those. optB88-vdW is close kin to rev-vdW-DF2, so their agreement shows little. RPBE has no dispersion, and can leave a molecule unbound on those structures, which acts as a false barrier to its landing, so its kinetics means little for bulky precursors. r²SCAN+rVV10 would make this slab a magnet, so for states with a moment it ran without spin, and rev-vdW-DF2's change with spin was added. ", "network": "The steps were listed by rule: the loss of each ligand, the scissions of small fragments, chosen transfers of H and of ligands, and the ways to volatile products. A step outside that list may be faster. A metal complex or silane that any of our cycles doses is taken only in the pose in which it lands, even where a step makes it on the face. Some have a form that is lower by 0.2 to about 2 eV, so such a step can be far too slow. A larger ligand breaks down only by the one or two routes that a rough search with the learned potential PET-MAD found easiest, and takes H in one order. That choice matters: for one Ru precursor, adding other cycles' carbon fragments cut the growth 7 to 600 times, and the precursor's own deposition thousands of times. The co-reactant by itself runs on all this cycle's steps, which depend on the precursor's ligands, so its own deposit, and whether growth counts as self-limited, can differ greatly between cycles on one face.", "rates": "Harmonic transition-state theory, on the adsorbates' own modes less a saddle's lowest, with those under 50 cm⁻¹ raised to that, and ideal gases with their full entropy. There's no tunnelling, and equivalent paths count once. Diffusion and a molecule's landing in its adsorbed state are assumed to have no barrier. An atom joins or leaves a solid, with no barrier, as a bare adatom. On a flat face a lone one usually lies well above the solid, so the last ligand may leave more easily at a real step or island. A metal atom can also do so with one of the face's O, as at a kink, and in a further run with one halogen. Either can give etching, which may or may not be real. Where DFT's layers of a compound film's own elements, or of Al or Zn, gather into islands, atoms also pass straight between those and the solids, which can speed etching as well as growth, though a step's values are a lone adatom's. Other atoms first have to leave theirs.", "simulation": "Our own mean-field rate equations, with 15 sites a nm² and nothing fitted to measurements, ran from the clean face for up to 100 cycles. Residues can go on building up for thousands, so even a growth that isn't marked as still changing may later fall, or stop. By-products never return, one with a metal, Si or B but no C or H leaves no faster than its vapour pressure in that functional allows (where it isn't also a reactant, and the calculated solids and 100 Pa of O2 can make it up; RPBE's is often many powers of ten above the others', and can give false etching), and the face keeps its structure. In a cycle, residues stay on top and block the face, and a solid that their chemical potentials favour is only noted. The precursor was also run by itself, on the steps that all its cycles on this face share, and once more with its metal's carbides, nitrides, oxides and phosphides free to grow and one atomic layer of the film within reach. Any carbon of its own can also become graphite, with no barrier, in a third such run, and in no other. In those three its own O, and its N except on a nitride, are crowded as its other fragments are. No other solid has a surface of its own, so the model can miss the growth of an oxide that ends a real window. The cycles ended sooner only where they repeated exactly, or were very slow to integrate. Any others are marked as still changing if their deposit varied by over 5% plus 0.005 atoms a nm² in the last 30, unless they swing. A swing's mean can depend on the time steps. The metal and each calculated compound of the film's two elements can grow, with no barrier to nucleation or to mixing, though a bare metal atom reaches a compound only through its pure solid, and one atomic layer of the earlier film can react in each cycle, or in the whole of a reactant's run by itself. Many windows rest on that depth. Bare foreign adatoms that are under 1e-20 a site name no solid, unless the face also holds islands of them, or bare carbon chains.", "crowding": "A fragment's binding weakens as in DFT's layers of it, or of one with the same two or more atoms other than H, and steeply beyond the densest, which a small cell can make too sharp for a large ligand. Any other, and NH3, is raised by the layer's spreading pressure times its van der Waals footprint, and if it's volatile by at most its binding. Any attraction in DFT's layers is left out, unless single atoms gather into islands. A gas with a calculated vapour pressure counts as volatile above 1e-4 Pa, a sharp switch that can itself start or stop the growth. Only this cycle's own layers lend their curves, so another cycle on this face may crowd the same fragment differently. A molecule that may lie on top of the layer takes almost no room, so one that evaporates slowly can pile up past a layer. A metal complex's saddle is raised as its reactants are, and any other by the mean of its two sides. There are no hydrogen bonds between unlike species, so NH3 and H2O are hindered too much. In 5678 of our rev-vdW-DF2 calculations of a fragment or a saddle in a layer of another, made after this rule was chosen, the mean rise was 0.52 eV, and 0.80 eV by this rule, whose mean error was 0.50 eV (77% of the rises' mean size). 40% of those layers were of O, CO, Cl or F, and 75% on pure metals. A full layer can jam, since a step's products need their whole size in it, which can give a false lack of growth. Growth can be very sensitive to those sizes: making one residue 7% smaller cut one cycle's a hundredfold, and giving fragments that differ only in H their own sizes, in place of one, moved some onsets by over 200 K, in several functionals alike. The model also assumes that H crowds only H, that bare metal atoms crowd only each other, that a co-reactant's own O, N, halogen, Si, B, Al or Zn species crowd only each other (but for O beside a halide or oxide precursor), and that all the rest crowd each other. In DFT's layers those groups do crowd each other. The assumption stands in for a real layer's defects and for reactions on top of it, so the groups' amounts can add up to more than a real face holds. One further run has a single group. Where a layer was calculated in two cells, and its lone fragment binds more strongly in the wider one than in the narrower, that gain is left out, as is any smaller repulsion."}, "checks_against_measurements": ["This model missed our pass mark against published processes (70% of each outcome right, and temperatures within 50 K, better than guessing their median and 75% in order). So did an earlier version, whose cases guided its changes. It ran at its own doses, on flat faces, and is fitted to no case, but wasn't built blind to any. Growth counted, self-limited or not, at any temperature that the paper tried, unless one foreign solid stayed favoured. The figures are rev-vdW-DF2's. Its new cases are too few for a pass. Of 6 processes that grew the metal, it grew it in 3, but all of those are just old cases with one more dose. In 6 that grew an oxide or a nitride, it grew no metal, but nothing else either. For 7 precursors, its temperatures of decomposition were a mean 219 K from the published ones (42% of the absolute temperature; +162 K with its sign), or 120 K (23%; +40 K) if their carbon can become graphite, against 85 K for guessing their median. Many of the published ones are only upper bounds, and one is disputed. On the old cases, which are no test of the changes, it grew the metal in 19 of the 24 that did (RPBE in 4, and rev-vdW-DF2 in 2 if every adsorbate crowds every other), and wrongly in 3 of the 11 that didn't. It was off by 78 K (16%; +58 K) in 18 lowest reported temperatures of growth, against 47 K for guessing, and by 267 K (50%; +255 K) in 8 of decomposition, or 126 K (24%; +37 K) with graphite, against 86 K. Temperatures outside 50 to 650 °C count as those ends, and without graphite 9 of the 15 precursors didn't decompose below 650 °C. Most of the processes that grew the metal burn the ligands of Ru, Rh or Ir, and none confirms the model's growth from a chloride, or of a silicide or an aluminide.", "Against the tabulated enthalpies of 26 whole reactions of 12 precursors (halides, carbonyls and RuO₄), for each molecule of precursor, the mean absolute error was 1.57 eV (47% of the mean size) in rev-vdW-DF2, 1.59 (47%) in r²SCAN+rVV10, 1.94 (57%) in optB88-vdW and 1.76 (52%) in RPBE. Every one was too far uphill in every method, so the methods' spread doesn't show this error. VASP repeated three of them in all but RPBE, and was a further 0.05 to 0.36 eV uphill (2% to 13% of the error). In rev-vdW-DF2, 93 differences between them of over 0.3 eV (5.1 on average) were 15% off, and 95% had the right sign. So rev-vdW-DF2 missed our pass mark (0.5 eV and 15%). For 3 that burn two precursors' ligands, the mean absolute error was 5.53 eV (8.9% of the mean size) in rev-vdW-DF2, 4.46 (7.1%) in r²SCAN+rVV10, 5.67 (9.1%) in optB88-vdW and 4.88 (7.8%) in RPBE. So rev-vdW-DF2 missed our pass mark (the same).", "Against 15 barriers of small molecules on Ru, Rh, Ir and NiAl, derived from measurements (three are those of functionals that match molecular beams, one of them RPBE), the mean absolute error was 0.41 eV (46% of the mean size) in rev-vdW-DF2, 0.50 (55%) in r²SCAN+rVV10, 0.35 (39%) in optB88-vdW and 0.16 (18%) in RPBE. On average rev-vdW-DF2 put the 7 from the gas 0.56 eV (77%) too low, the 5 splittings on the surface 0.29 eV (31%) too low and the 3 recombinations 0.28 eV (22%) too high. In rev-vdW-DF2, 29 differences between them of over 0.2 eV (0.87 on average) were 58% off, and 86% had the right sign. So rev-vdW-DF2 missed our pass mark (0.2 eV and 25%, with differences under 50% off and 85% right in sign). RPBE met it. Trends between faces are barely tested. No measured case had a halogen, a precursor or a large ligand, or was on Mo or a silicide.", "Against 9 binding energies of H, O and small molecules on Ru, Rh and Ir, derived from measurements, the mean absolute error was 0.33 eV (29% of the mean size) in rev-vdW-DF2, 0.49 (43%) in r²SCAN+rVV10, 0.33 (29%) in optB88-vdW and 0.29 (25%) in RPBE. In rev-vdW-DF2, all of them were too strong. RPBE's error is mostly that of NH₃ and two alkanes, which it binds too weakly or not at all. In rev-vdW-DF2, 7 differences between them of over 0.2 eV (0.61 on average) were 25% off, and 100% had the right sign. So rev-vdW-DF2 missed our pass mark (0.2 eV and 25%, with differences under 50% off and 85% right in sign). Trends between faces are barely tested. No measured case had a halogen, a precursor or a large ligand, or was on Mo or a compound."], "this_network": {"fragments": 73, "steps": {"with a saddle": 88, "with no saddle on their lowest proposed path": 10, "with an estimated top": 2, "dropped, since a fragment of theirs falls apart by itself": 1}, "layers": 12}, "how_steps_are_given": "Each functional's list is the reaction energy and the barrier (electronic, in eV), and log10 of the rate constant per second at 200, 300 and 400 °C. All are for the bare face, and count from reactants that lie apart, so crowding changes them. A rate is the constant times each reactant's coverage, and a landing's is for one site at its dose's pressure. The bonds and the prefactor are rev-vdW-DF2's, and the prefactor goes with the electronic barrier at 300 °C. The lists of fastest steps rank only scissions, chosen transfers and desorption, and not additions or most other reverse steps, which may be faster.", "cycle": {"simulation": "rev-vdW-DF2's at 425 °C", "outcome": "self-limited growth, off the film's composition, with solid C favoured; a dose converts or removes nearly all of the main solid within reach, so the amounts may depend on that assumed depth", "its last cycle's balance for each Co atom, to two figures, without traces but with side reactions, which an endless supply of gas can make huge": "Co(EtCp)2(g) + 24 Al(CH3)2Cl(g) + 6.7 H2(g) → 0.19 Co2Al5(s) + 0.011 Co2Al9(s) + 0.59 CoAl(s) + 0.27 Al(CH3)3(g) + 1.5 Al(CH3)Cl2(g) + 0.19 AlCl3(g) + 20 AlCl(g) + 0.16 cyclo[C(CHCH3)CHCHCHCH](g) + 13 C2H4(g) + 0.71 C2H2(g) + 8.5 CH3(g) + 21 CH4(g)", "route": "One closed route along that cycle's net flows, for one unit of CoAl. Others run beside it, so its net reaction needn't be the balance.", "net": {"reaction": "Co(EtCp)2(g) + 2 Al(CH3)2Cl(g) + 11/2 H2(g) → CoAl(s) + Al(CH3)Cl2(g) + 7 C2H4(g) + 2 CH3(g) + CH4(g)", "electronic energy, and free energy at 200, 300 and 400 °C with each gas at 1 bar, in eV": {"rev-vdW-DF2": [3.83, 1.86, 1.37, 0.9], "r²SCAN+rVV10": [3.63, 1.66, 1.17, 0.7], "optB88-vdW": [3.68, 1.72, 1.22, 0.75], "RPBE": [2.12, 0.16, -0.34, -0.81]}, "agreement": "The functionals disagree on the sign at 300 °C, where they differ by up to 1.71 eV, or 167% of its mean size.", "by_other_methods": {"about": "Enthalpy at 298 K, partly from measurement. The gases and the solid's free atoms are in each method, in Gaussians, with rev-vdW-DF2's vibrations. The atoms condense by their elements' measured enthalpies of sublimation (CRC Handbook, 2000), and a compound forms from its elements in rev-vdW-DF2. It has no spin–orbit coupling, whose lowering of a heavy atom would put deposition further downhill. No rate or simulation uses it. Against the tabulated enthalpies of 12 reductions of gaseous halides and oxides by H₂, the mean absolute error was 0.46 eV (20% of the mean size) in ωB97M-V, 0.55 (23%) in ωB97M(2) and 0.35 (15%) in CCSD(T). So ωB97M-V missed our pass mark (0.5 eV and 15%). On the 26 reactions by which the slabs' methods were checked, the mean absolute error was 0.72 eV (21% of the mean size) in ωB97M-V, 0.85 (25%) in ωB97M(2) and 0.32 (9.4%) in CCSD(T). On the 3 that burn ligands, the mean absolute error was 1.68 eV (2.7% of the mean size) in ωB97M-V, 1.68 (2.7%) in ωB97M(2) and 0.32 (2.1%) in CCSD(T) (on the 1 that gave a value). No scored case had Rh or Ir. The double hybrid ωB97M(2) can break down on Ni and Co complexes: it gives 4.0 eV for Ni(CO)4 → Ni + 4 CO, over twice CCSD(T)'s 1.9. No scored case had Co.", "enthalpy_at_25_°C_eV": {"ωB97M-V": 3.42, "ωB97M(2)": 5.28}}}, "doses": [{"dose": "Co(EtCp)2", "sum": "Co(EtCp)2(g) + Al* → CoAl(s) + 2 CCHCHCC* + CCHCC* + 13/2 H2(g)", "steps": [{"step": "Co(EtCp)2(g) → Co(EtCp)2*", "rev-vdW-DF2": [-1.73, 0.0, 3.7, 3.7, 3.6], "r²SCAN+rVV10": [-1.8, 0.0, 3.7, 3.7, 3.6], "optB88-vdW": [-1.65, 0.0, 3.7, 3.7, 3.6], "RPBE": [0.12, 0.12, -4.4, -4.1, -3.8]}, {"step": "Co(EtCp)2* → Co(cyclo[C(CHCH3)CHCHCHCH])(EtCp)* + H*", "rev-vdW-DF2": [-0.79, 0.62, 7.2, 8.3, 9.0], "r²SCAN+rVV10": [-0.93, 0.66, 6.8, 7.9, 8.7], "optB88-vdW": [-0.49, 0.67, 6.7, 7.9, 8.7], "RPBE": [0.36, 0.77, 5.7, 7.0, 7.9], "bonds_at_the_saddle": "C–H 1.44 Å", "log10_prefactor": 13.8}, {"step": "Co(cyclo[C(CHCH3)CHCHCHCH])(EtCp)* → Co(EtCp)* + cyclo[C(CHCH3)CHCHCHCH]*", "note": "Its lowest proposed path had no saddle. Any further barrier is the height of a pose on that path over the lowest one.", "rev-vdW-DF2": [-1.03, 0.18, 10.9, 11.3, 11.7], "r²SCAN+rVV10": [-1.05, 11.2, 11.6, 11.9], "optB88-vdW": [-1.26, 0.08, 12.0, 12.2, 12.4], "RPBE": [-1.84, 0.0, 13.0, 13.1, 13.1], "log10_prefactor": 12.9}, {"step": "Co(EtCp)* → Co(cyclo[C(CHCH3)CHCHCHCH])* + H*", "rev-vdW-DF2": [-0.25, 0.68, 7.2, 8.2, 8.9], "r²SCAN+rVV10": [0.74, 6.5, 7.6, 8.4], "optB88-vdW": [0.0, 0.72, 6.8, 7.8, 8.6], "RPBE": [0.31, 0.89, 5.0, 6.3, 7.3], "bonds_at_the_saddle": "C–H 1.75 Å", "log10_prefactor": 14.1}, {"step": "Co(cyclo[C(CHCH3)CHCHCHCH])* → Co* + cyclo[C(CHCH3)CHCHCHCH]*", "rev-vdW-DF2": [0.5, 0.93, 3.3, 5.0, 6.2], "r²SCAN+rVV10": [-0.1, 2.2, 3.8], "optB88-vdW": [0.44, 0.88, 3.9, 5.5, 6.6], "RPBE": [1.03, 2.3, 4.2, 5.5], "bonds_at_the_saddle": "Co–C 2.36 Å", "log10_prefactor": 13.2}, {"step": "cyclo[C(CHCH3)CHCHCHCH]* → cyclo[C(CHCH2)CHCHCHCH]* + H*", "times": "2", "rev-vdW-DF2": [-0.58, 0.26, 10.9, 11.1, 11.3], "r²SCAN+rVV10": [-0.69, 0.18, 11.7, 11.8, 11.9], "optB88-vdW": [0.41, 9.3, 9.8, 10.2], "RPBE": [-0.26, 0.55, 7.8, 8.5, 9.1], "bonds_at_the_saddle": "C–H 1.43 Å", "log10_prefactor": 13.4}, {"step": "cyclo[C(CHCH2)CHCHCHCH]* → cyclo[C(CHCH)CHCHCHCH]* + H*", "times": "2", "rev-vdW-DF2": [-0.23, 0.35, 11.1, 11.5, 11.8], "r²SCAN+rVV10": [-0.23, 0.35, 11.0, 11.4, 11.7], "optB88-vdW": [-0.13, 0.47, 9.7, 10.4, 10.8], "RPBE": [9.9, 10.5, 10.9], "bonds_at_the_saddle": "C–H 1.68 Å", "log10_prefactor": 14.5}, {"step": "cyclo[C(CHCH)CHCHCHCH]* → cyclo[C(CCH)CHCHCHCH]* + H*", "times": "2", "rev-vdW-DF2": [-0.34, 0.7, 6.9, 8.0, 8.8], "r²SCAN+rVV10": [-0.56, 0.59, 8.1, 9.0, 9.6], "optB88-vdW": [-0.25, 0.78, 6.0, 7.2, 8.1], "RPBE": [-0.24, 0.8, 5.8, 7.1, 8.0], "bonds_at_the_saddle": "C–H 1.54 Å", "log10_prefactor": 14.1}, {"step": "cyclo[C(CCH)CHCHCHCH]* → cyclo[C(CCH)CCHCHCH]* + H*", "times": "2", "rev-vdW-DF2": [0.04, 0.67, 7.5, 8.6, 9.4], "r²SCAN+rVV10": [0.1, 0.78, 6.4, 7.7, 8.6], "optB88-vdW": [-0.01, 0.63, 8.0, 9.0, 9.7], "RPBE": [-0.07, 0.57, 8.6, 9.5, 10.1], "bonds_at_the_saddle": "C–H 1.68 Å", "log10_prefactor": 14.5}, {"step": "cyclo[C(CCH)CCHCHCH]* → cyclo[C(CC)CCHCHCH]* + H*", "times": "2", "rev-vdW-DF2": [0.17, 1.06, 3.4, 5.2, 6.5], "r²SCAN+rVV10": [0.13, 1.08, 3.2, 5.0, 6.3], "optB88-vdW": [0.18, 1.08, 3.2, 5.0, 6.3], "RPBE": [0.23, 1.13, 2.7, 4.6, 6.0], "bonds_at_the_saddle": "C–H 1.56 Å", "log10_prefactor": 14.5}, {"step": "cyclo[C(CC)CCHCHCH]* → CCHCHCHCCC*", "times": "2", "rev-vdW-DF2": [0.21, 0.87, 4.8, 6.4, 7.5], "r²SCAN+rVV10": [0.2, 0.93, 4.2, 5.9, 7.0], "optB88-vdW": [0.2, 0.84, 5.0, 6.6, 7.6], "RPBE": [0.2, 0.81, 5.4, 6.8, 7.9], "bonds_at_the_saddle": "C–C 2.18 Å", "log10_prefactor": 14.0}, {"step": "CCHCHCHCCC* → CCHCHCHC* + C2*", "times": "2", "rev-vdW-DF2": [-0.69, 0.33, 9.8, 10.3, 10.7], "r²SCAN+rVV10": [-0.68, 0.27, 10.3, 10.8, 11.1], "optB88-vdW": [-0.75, 0.34, 9.6, 10.2, 10.6], "RPBE": [-0.79, 0.36, 9.4, 10.0, 10.5], "bonds_at_the_saddle": "C–C 1.86 Å", "log10_prefactor": 13.2}, {"step": "CCHCHCHC* → CCHCHCC* + H*", "times": "2", "rev-vdW-DF2": [0.36, 1.83, -4.7, -1.6, 0.6], "r²SCAN+rVV10": [0.25, 1.78, -4.2, -1.1, 1.0], "optB88-vdW": [0.44, 1.93, -5.7, -2.4, -0.1], "RPBE": [0.56, 2.08, -7.3, -3.7, -1.2], "bonds_at_the_saddle": "C–H 1.55 Å", "log10_prefactor": 14.5}, {"step": "C2* + H* → CHC*", "rev-vdW-DF2": [-0.28, 1.02, 2.3, 4.2, 5.5], "r²SCAN+rVV10": [-0.32, 1.02, 2.3, 4.2, 5.5], "optB88-vdW": [-0.27, 1.06, 1.8, 3.8, 5.2], "RPBE": [-0.35, 0.99, 2.5, 4.4, 5.7], "bonds_at_the_saddle": "C–H 1.62 Å", "log10_prefactor": 13.1}, {"step": "CHC* + C2* → CCHCC*", "rev-vdW-DF2": [-0.45, 0.74, 4.9, 6.3, 7.3], "r²SCAN+rVV10": [-0.42, 0.66, 5.7, 6.9, 7.8], "optB88-vdW": [-0.37, 0.85, 3.7, 5.3, 6.4], "RPBE": [-0.64, 0.68, 5.6, 6.8, 7.7], "bonds_at_the_saddle": "C–C 2.13 Å", "log10_prefactor": 12.8}, {"step": "2 H* → H2*, with no saddle by assumption", "times": "13/2", "note": "Many starts of H2* fell apart as they relaxed on the learned potential PET-MAD, so the simulation lets it split and rejoin with no saddle, beside any path that has one. DFT didn't test that.", "reaction_energy_eV": {"rev-vdW-DF2": 1.43, "r²SCAN+rVV10": 1.67, "optB88-vdW": 1.3, "RPBE": 1.2}}, {"step": "H2* → H2(g)", "times": "13/2", "rev-vdW-DF2": [0.04, 0.04, 11.6, 11.5, 11.4], "r²SCAN+rVV10": [0.04, 0.04, 11.7, 11.6, 11.5], "optB88-vdW": [0.05, 0.05, 11.5, 11.4, 11.3], "RPBE": [0.0, 0.0, 12.1, 11.9, 11.8], "log10_prefactor": 11.9}, {"step": "Co* → Co(s)", "note": "r²SCAN+rVV10's energy is left out, since the adatom's borrowed change with spin wouldn't cancel against the solid's own. That functional's simulation still uses it.", "reaction_energy_eV": {"rev-vdW-DF2": -0.96, "optB88-vdW": -0.91, "RPBE": -0.7}}, {"step": "Co(s) + Al* → CoAl(s)", "reaction_energy_eV": {"rev-vdW-DF2": -0.65, "r²SCAN+rVV10": -0.53, "optB88-vdW": -0.62, "RPBE": -0.77}}]}, {"dose": "Al(CH3)2Cl", "sum": "2 Al(CH3)2Cl(g) → Al(CH3)Cl2(g) + Al(CH3)* + 2 CH3(g)", "steps": [{"step": "Al(CH3)2Cl(g) → Al(CH3)2Cl*", "times": "2", "rev-vdW-DF2": [-1.55, 0.0, 4.7, 4.9, 4.8], "r²SCAN+rVV10": [-1.72, 0.0, 4.0, 4.8, 4.8], "optB88-vdW": [-1.54, 0.0, 4.5, 4.9, 4.8], "RPBE": [-0.54, 0.0, 4.9, 4.9, 4.4]}, {"step": "Al(CH3)2Cl* → Al(CH3)Cl* + CH3*", "rev-vdW-DF2": [-0.6, 9.9, 10.2, 10.5], "r²SCAN+rVV10": [-0.85, 0.09, 11.2, 11.3, 11.4], "optB88-vdW": [-0.47, 0.26, 9.4, 9.8, 10.1], "RPBE": [-0.5, 0.33, 8.6, 9.2, 9.6], "bonds_at_the_saddle": "Al–C 2.27 Å", "log10_prefactor": 12.1}, {"step": "Al(CH3)2Cl* → Al(CH3)2* + Cl*, with no saddle by assumption", "note": "Many starts of Al(CH3)2Cl* fell apart as they relaxed on the learned potential PET-MAD, so the simulation lets it split and rejoin with no saddle, beside any path that has one. DFT didn't test that.", "reaction_energy_eV": {"rev-vdW-DF2": -0.2, "r²SCAN+rVV10": -0.26, "optB88-vdW": -0.14, "RPBE": -0.19}}, {"step": "Al(CH3)2* → Al(CH3)* + CH3*", "note": "Its lowest proposed path had no saddle. Any further barrier is the height of a pose on that path over the lowest one.", "rev-vdW-DF2": [-0.71, 0.0, 13.0, 12.8, 12.6], "r²SCAN+rVV10": [-0.95, 0.0, 13.0, 13.1, 13.1], "optB88-vdW": [-0.56, 0.0, 12.2, 12.0, 11.9], "RPBE": [-0.51, 0.0, 11.5, 11.5, 11.5], "log10_prefactor": 12.8}, {"step": "Al(CH3)Cl* + Cl* → Al(CH3)Cl2*", "rev-vdW-DF2": [0.42, 0.42, 7.6, 8.4, 9.0], "r²SCAN+rVV10": [0.65, 0.65, 5.5, 6.7, 7.5], "optB88-vdW": [0.31, 0.34, 8.6, 9.2, 9.6], "RPBE": [0.3, 0.33, 8.6, 9.2, 9.7], "bonds_at_the_saddle": "Al–Cl 2.34 Å", "log10_prefactor": 12.2}, {"step": "Al(CH3)Cl2* → Al(CH3)Cl2(g)", "rev-vdW-DF2": [1.76, 1.76, -1.1, 2.0, 4.1], "r²SCAN+rVV10": [1.9, 1.9, -2.5, 0.8, 3.1], "optB88-vdW": [1.77, 1.77, -1.2, 1.9, 4.1], "RPBE": [0.77, 0.77, 9.4, 10.7, 11.5], "log10_prefactor": 17.5}, {"step": "CH3* → CH3(g)", "times": "2", "rev-vdW-DF2": [2.3, 2.3, -7.2, -3.0, -0.2], "r²SCAN+rVV10": [2.32, 2.32, -7.3, -3.2, -0.3], "optB88-vdW": [2.18, 2.18, -5.8, -1.9, 0.8], "RPBE": [1.69, 1.69, -0.7, 2.3, 4.4], "log10_prefactor": 17.2}]}, {"dose": "H2", "sum": "Al(CH3)* + 2 CCHCHCC* + CCHCC* + 12 H2(g) → Al* + 7 C2H4(g) + CH4(g)", "steps": [{"step": "CCHCHCC* → CHCHCC* + C*", "times": "2", "rev-vdW-DF2": [0.51, 1.64, -4.9, -1.9, 0.1], "r²SCAN+rVV10": [0.36, 1.57, -4.2, -1.3, 0.7], "optB88-vdW": [0.54, 1.69, -5.4, -2.4, -0.2], "RPBE": [0.81, 1.89, -7.6, -4.2, -1.8], "bonds_at_the_saddle": "C–C 1.96 Å", "log10_prefactor": 12.5}, {"step": "CHCHCC* → CCHCC* + H*", "times": "2", "rev-vdW-DF2": [-0.14, 0.55, 9.1, 9.9, 10.5], "r²SCAN+rVV10": [-0.21, 0.56, 9.0, 9.8, 10.4], "optB88-vdW": [-0.07, 0.63, 8.2, 9.1, 9.8], "RPBE": [-0.07, 0.63, 8.2, 9.1, 9.8], "bonds_at_the_saddle": "C–H 1.60 Å", "log10_prefactor": 14.7}, {"step": "CCHCC* → CHC* + C2*", "times": "3", "rev-vdW-DF2": [0.45, 1.19, 0.2, 2.3, 3.8], "r²SCAN+rVV10": [0.42, 1.09, 1.2, 3.2, 4.5], "optB88-vdW": [0.37, 1.22, -0.2, 2.0, 3.6], "RPBE": [0.64, 1.32, -1.2, 1.2, 2.8], "bonds_at_the_saddle": "C–C 2.13 Å", "log10_prefactor": 12.7}, {"step": "H2(g) → H2*", "times": "12", "rev-vdW-DF2": [-0.04, 0.0, 5.8, 5.7, 5.7], "r²SCAN+rVV10": [-0.04, 0.0, 5.8, 5.7, 5.7], "optB88-vdW": [-0.05, 0.0, 5.8, 5.7, 5.7], "RPBE": [0.0, 0.0, 5.8, 5.7, 5.7]}, {"step": "Al(CH3)* → Al* + CH3*", "rev-vdW-DF2": [0.53, 1.29, -1.5, 0.8, 2.4], "r²SCAN+rVV10": [0.5, 1.38, -2.5, 0.0, 1.7], "optB88-vdW": [0.64, 1.37, -2.4, 0.1, 1.8], "RPBE": [0.96, 1.66, -5.5, -2.5, -0.4], "bonds_at_the_saddle": "Al–C 2.38 Å", "log10_prefactor": 12.1}, {"step": "H2* → 2 H*, with no saddle by assumption", "times": "12", "note": "Many starts of H2* fell apart as they relaxed on the learned potential PET-MAD, so the simulation lets it split and rejoin with no saddle, beside any path that has one. DFT didn't test that.", "reaction_energy_eV": {"rev-vdW-DF2": -1.43, "r²SCAN+rVV10": -1.67, "optB88-vdW": -1.3, "RPBE": -1.2}}, {"step": "CH3* + H* → CH4*", "rev-vdW-DF2": [1.06, 2.0, 4.1, 5.6], "r²SCAN+rVV10": [0.7, 1.21, 0.3, 2.7, 4.4], "optB88-vdW": [0.29, 1.0, 2.6, 4.6, 6.0], "RPBE": [-0.03, 0.9, 3.7, 5.5, 6.7], "bonds_at_the_saddle": "C–H 1.51 Å", "log10_prefactor": 13.4}, {"step": "CH4* → CH4(g)", "rev-vdW-DF2": [0.12, 0.12, 11.6, 11.6, 11.6], "r²SCAN+rVV10": [0.13, 0.13, 11.5, 11.5, 11.5], "optB88-vdW": [11.2, 11.3, 11.3], "RPBE": [-0.05, 0.0, 13.0, 13.1, 12.8], "log10_prefactor": 12.6}, {"step": "2 C* → C2*", "rev-vdW-DF2": [0.5, 1.68, -4.3, -1.2, 1.0], "r²SCAN+rVV10": [0.77, 1.94, -7.0, -3.5, -1.0], "optB88-vdW": [0.38, 1.67, -4.2, -1.1, 1.1], "RPBE": [0.2, 1.73, -4.9, -1.7, 0.6], "bonds_at_the_saddle": "C–C 2.00 Å", "log10_prefactor": 13.6}, {"step": "C2* + H* → CHC*", "times": "4", "values": "as above"}, {"step": "CHC* + H* → CH2C*", "times": "7", "rev-vdW-DF2": [0.02, 0.92, 3.8, 5.5, 6.7], "r²SCAN+rVV10": [0.06, 0.96, 3.3, 5.1, 6.4], "optB88-vdW": [0.0, 0.95, 3.4, 5.2, 6.5], "RPBE": [-0.16, 0.81, 4.9, 6.4, 7.5], "bonds_at_the_saddle": "C–H 1.48 Å", "log10_prefactor": 13.6}, {"step": "CH2C* + H* → CH2CH*", "times": "7", "rev-vdW-DF2": [0.51, 0.88, 3.4, 5.1, 6.2], "r²SCAN+rVV10": [0.62, 1.01, 2.1, 4.0, 5.3], "optB88-vdW": [0.47, 0.86, 3.6, 5.2, 6.4], "RPBE": [0.91, 3.1, 4.8, 6.0], "bonds_at_the_saddle": "C–H 1.58 Å", "log10_prefactor": 12.8}, {"step": "CH2CH* + H* → C2H4*", "times": "7", "rev-vdW-DF2": [0.2, 0.5, 7.4, 8.4, 9.1], "r²SCAN+rVV10": [0.52, 7.3, 8.3, 9.0], "optB88-vdW": [0.18, 0.52, 7.3, 8.3, 9.0], "RPBE": [0.16, 0.51, 7.4, 8.3, 9.0], "bonds_at_the_saddle": "C–H 1.70 Å", "log10_prefactor": 12.8}, {"step": "C2H4* → C2H4(g)", "times": "7", "rev-vdW-DF2": [1.4, 1.4, 2.4, 5.0, 6.7], "r²SCAN+rVV10": [1.69, 1.69, -0.7, 2.4, 4.5], "optB88-vdW": [4.0, 6.3, 7.8], "RPBE": [0.61, 0.61, 10.8, 11.9, 12.6], "log10_prefactor": 17.2}]}]}, "competing_reactions": {"fastest_steps_of_each_reactant_and_ligand": {"Co(EtCp)2*": [{"step": "Co(EtCp)2* → Co(cyclo[C(CHCH3)CHCHCHCH])(EtCp)* + H*", "values": "as above"}, {"step": "Co(EtCp)2* → Co(EtCp)2(g)", "rev-vdW-DF2": [1.73, 1.73, 1.4, 4.5, 6.7], "r²SCAN+rVV10": [1.8, 1.8, 0.6, 3.9, 6.2], "optB88-vdW": [1.65, 1.65, 2.2, 5.2, 7.3], "RPBE": [-0.12, 0.0, 13.0, 13.1, 13.1], "log10_prefactor": 19.8}, {"step": "Co(EtCp)2* → Co(EtCp)* + (EtCp)*", "note": "Its top is the highest of several saddles.", "rev-vdW-DF2": [-1.36, 1.4, 3.4, 4.8], "r²SCAN+rVV10": [-1.32, 1.32, -0.3, 2.0, 3.7], "optB88-vdW": [-1.38, 1.13, 1.8, 3.7, 5.1], "RPBE": [-1.24, 1.05, 2.5, 4.4, 5.7], "bonds_at_the_saddle": "Co–C 2.04 Å", "log10_prefactor": 13.6}], "Al(CH3)2Cl*": [{"step": "Al(CH3)2Cl* → Al(CH3)2* + Cl*", "note": "Its lowest proposed path had no saddle. Any further barrier is the height of a pose on that path over the lowest one.", "rev-vdW-DF2": [-0.2, 0.0, 13.0, 13.1, 13.1], "r²SCAN+rVV10": [-0.26, 0.0, 13.0, 13.1, 13.1], "optB88-vdW": [-0.14, 0.0, 13.0, 13.1, 13.1], "RPBE": [-0.19, 0.0, 13.0, 13.1, 13.1], "log10_prefactor": 13.1}, {"step": "Al(CH3)2Cl* → Al(CH3)Cl* + CH3*", "values": "as above"}, {"step": "Al(CH3)2Cl* → Al(CH3)2Cl(g)", "rev-vdW-DF2": [1.55, 1.55, 1.4, 4.2, 6.0], "r²SCAN+rVV10": [1.72, 1.72, -0.3, 2.7, 4.8], "optB88-vdW": [1.54, 1.54, 1.6, 4.3, 6.1], "RPBE": [0.54, 0.54, 12.2, 13.1, 13.1], "log10_prefactor": 17.8}], "H2*": [{"step": "H2* → H2(g)", "values": "as above"}, {"step": "H2* → 2 H*", "rev-vdW-DF2": [-1.43, 0.07, 10.5, 10.5, 10.6], "r²SCAN+rVV10": [-1.67, 0.01, 11.1, 11.1, 11.1], "optB88-vdW": [-1.3, 0.08, 10.3, 10.4, 10.5], "RPBE": [-1.2, 9.6, 9.8, 10.0], "bonds_at_the_saddle": "H–H 0.76 Å", "log10_prefactor": 11.1}], "(EtCp)*": [{"step": "(EtCp)* → cyclo[C(CHCH3)CHCHCHCH]* + H*", "rev-vdW-DF2": [0.25, 11.1, 11.3, 11.5], "r²SCAN+rVV10": [-0.66, 12.2, 12.2, 12.2], "optB88-vdW": [-0.36, 0.34, 10.2, 10.6, 10.8], "RPBE": [-0.24, 0.49, 8.6, 9.2, 9.7], "bonds_at_the_saddle": "C–H 1.46 Å", "log10_prefactor": 13.5}], "CH3*": [{"step": "CH3* → CH2* + H*", "rev-vdW-DF2": [-0.11, 0.39, 9.9, 10.5, 10.9], "r²SCAN+rVV10": [-0.19, 0.43, 9.5, 10.2, 10.6], "optB88-vdW": [-0.01, 0.43, 9.4, 10.1, 10.6], "RPBE": [-0.02, 0.44, 9.4, 10.1, 10.5], "bonds_at_the_saddle": "C–H 1.72 Å", "log10_prefactor": 13.9}, {"step": "CH3* → CH3(g)", "values": "as above"}]}, "the_precursor_alone": {"about": "One dose and purge of the precursor on the clean face at 400 °C, in rev-vdW-DF2's simulation.", "gases_given_off_less_taken_up_per_nm2": {"H2(g)": 9.9, "Co(EtCp)2(g)": -1.6}, "left_on_each_nm2": {"CCHCHCC*": 2.3, "CCHCC*": 1.6, "CCHCHCHC*": 0.94, "Co*": 0.28}, "one_of_its_routes": "Co(EtCp)2(g) → Co(s) + 2 CCHCHCHC* + CCHCC* + 11/2 H2(g)", "steps": [{"step": "Co(EtCp)2(g) → Co(EtCp)2*", "values": "as above"}, {"step": "Co(EtCp)2* → Co(cyclo[C(CHCH3)CHCHCHCH])(EtCp)* + H*", "values": "as above"}, {"step": "Co(cyclo[C(CHCH3)CHCHCHCH])(EtCp)* → Co(EtCp)* + cyclo[C(CHCH3)CHCHCHCH]*", "values": "as above"}, {"step": "Co(EtCp)* → Co(cyclo[C(CHCH3)CHCHCHCH])* + H*", "values": "as above"}, {"step": "Co(cyclo[C(CHCH3)CHCHCHCH])* → Co* + cyclo[C(CHCH3)CHCHCHCH]*", "values": "as above"}, {"step": "cyclo[C(CHCH3)CHCHCHCH]* → cyclo[C(CHCH2)CHCHCHCH]* + H*", "times": "2", "values": "as above"}, {"step": "cyclo[C(CHCH2)CHCHCHCH]* → cyclo[C(CHCH)CHCHCHCH]* + H*", "times": "2", "values": "as above"}, {"step": "cyclo[C(CHCH)CHCHCHCH]* → cyclo[C(CCH)CHCHCHCH]* + H*", "times": "2", "values": "as above"}, {"step": "cyclo[C(CCH)CHCHCHCH]* → cyclo[C(CCH)CCHCHCH]* + H*", "times": "2", "values": "as above"}, {"step": "cyclo[C(CCH)CCHCHCH]* → cyclo[C(CC)CCHCHCH]* + H*", "times": "2", "values": "as above"}, {"step": "cyclo[C(CC)CCHCHCH]* → CCHCHCHCCC*", "times": "2", "values": "as above"}, {"step": "CCHCHCHCCC* → CCHCHCHC* + C2*", "times": "2", "values": "as above"}, {"step": "C2* + H* → CHC*", "values": "as above"}, {"step": "CHC* + C2* → CCHCC*", "values": "as above"}, {"step": "2 H* → H2*, with no saddle by assumption", "times": "11/2", "values": "as above"}, {"step": "H2* → H2(g)", "times": "11/2", "values": "as above"}, {"step": "Co* → Co(s)", "values": "as above"}]}, "by_thermodynamics": {"about": "Each reactant's most favourable overall reaction by itself or with the film, whatever its rate, among the calculated solids and this network's gases, by rev-vdW-DF2's free energy at 300 °C.", "Co(EtCp)2": {"reaction": "Co(EtCp)2(g) → Co(s) + 19/2 C(s) + 9/2 CH4(g)", "electronic energy, and free energy at 200, 300 and 400 °C with each gas at 1 bar, in eV": {"rev-vdW-DF2": [-5.18, -7.31, -7.7, -8.08], "r²SCAN+rVV10": [-5.29, -7.42, -7.81, -8.19], "optB88-vdW": [-5.34, -7.47, -7.86, -8.23], "RPBE": [-4.39, -6.52, -6.92, -7.29]}, "agreement": "The functionals agree on the sign at 300 °C, where they differ by up to 0.94 eV, or 12% of its mean size."}, "Al(CH3)2Cl": {"reaction": "Al(CH3)2Cl(g) → 1/6 Al4C3(s) + 1/3 AlCl3(s) + 3/2 CH4(g)", "electronic energy, and free energy at 200, 300 and 400 °C with each gas at 1 bar, in eV": {"rev-vdW-DF2": [-1.28, -1.12, -1.09, -1.06], "r²SCAN+rVV10": [-1.42, -1.27, -1.24, -1.2], "optB88-vdW": [-1.3, -1.15, -1.12, -1.08], "RPBE": [-0.7, -0.54, -0.51, -0.48]}, "agreement": "The functionals agree on the sign at 300 °C, where they differ by up to 0.73 eV, or 74% of its mean size."}, "H2": "none"}, "decomposition_in_the_gas": {"method": "Single points in Gaussian bases in our DFT code, on PBE0-D3(BJ) structures, for the single steps that a search with the learned potential OrbMol-v2 found likeliest. Saddles have transition-state theory's rates, and bonds that break without one a ceiling, from rejoining at every collision. The rates are for 10 Pa of the vapour in 100 Pa of N2, and are forward ones alone, so less is lost where the products rejoin. Surfaces, chains and routes of several steps aren't counted, and can be far faster. Against 5 measured rates of silanes' and aluminium alkyls' eliminations at high pressure, the rates were off by a mean factor of 18.1 in ωB97M-V, 19.8 in PBE0-D3(BJ) and 86.0 in r²SCAN-D4. As free-energy barriers, in ωB97M-V, 8 differences between them of over 0.2 eV (0.68 on average) were 29% off, and 100% had the right sign. So ωB97M-V missed our pass mark (tenfold, with differences under 50% off and 85% right in sign). No transition metal's rate was checked, nor the slowing at low pressure. These rates aren't in the simulation.", "Co(EtCp)2": {"fastest_at_400_°C": "Co(EtCp)2 → Co(cyclo[C(CH2)CHCHCHCH])(EtCp) + CH3", "doubts": ["Some of these results are doubtful; see the notes after them."], "log10 of a ceiling on the calculated channels' forward rate per second at 200, 300 and 400 °C": {"ωB97M-V": [-14.2, -8.6, -4.6], "PBE0-D3(BJ)": [-12.2, -7.0, -3.3], "r²SCAN-D4": [-6.2, -2.0, 0.9], "ωB97M(2)": [-1.8, 1.6, 4.0]}, "notes_on_the_results": {"doubts": ["The energy of Co(EtCp)2 → Co(cyclo[C(CH2)CHCHCHCH])(EtCp) + CH3 by ωB97M(2) lies 40 kJ/mol outside the other functionals' 238 to 310 (all electronic). Either side may be wrong."]}}, "Al(CH3)2Cl": {"fastest_at_400_°C": "Al(CH3)2Cl → Al(CH3)Cl + CH3", "doubts": ["Some of these results are doubtful; see the notes after them."], "log10 of a ceiling on the calculated channels' forward rate per second at 200, 300 and 400 °C": {"ωB97M-V": [-21.8, -14.8, -9.9], "PBE0-D3(BJ)": [-19.4, -12.7, -8.2], "r²SCAN-D4": [-18.0, -11.5, -7.2], "ωB97M(2)": [-21.3, -14.4, -9.6], "CCSD(T)": [-20.6, -13.8, -9.1]}, "notes_on_the_results": {"doubts": ["The splitting of Al2(CH3)4Cl2 isn't counted as decomposition. In ωB97M-V, 0.942% of the formula units in 10 Pa are single Al(CH3)2Cl at 100 °C, and 100% at 400 °C. The total lacks their reactions with each other, and the oligomers' own channels."]}}, "H2": {"fastest_at_400_°C": "H2 → 2 H", "log10 of a ceiling on the calculated channels' forward rate per second at 200, 300 and 400 °C": {"ωB97M-V": [-39.8, -31.6, -25.8], "PBE0-D3(BJ)": [-38.0, -30.1, -24.5], "r²SCAN-D4": [-39.4, -31.3, -25.6], "ωB97M(2)": [-39.8, -31.6, -25.8], "CCSD(T)": [-40.2, -31.9, -26.1]}}}}, "simulated_growth": {"about": "Simulated every 25 °C. Growth is the metal's atoms a nm² in the last cycle, and counts from 0.15. It's unlimited, as in chemical vapour deposition, if it's over 30 or if a dose of the precursor by itself still deposits over a quarter as much after 200 to 1,900 s of it, on the shared steps, which lack any traps or routes that this cycle's add. That deposit may then still be changing, by tenfold or more. What one reactant deposits otherwise is named at about that share, and etching is a net loss of the metal. Such rates assume an endless supply of gas. Self-limited growth needn't be saturated, since the cycle may clear the residues that stop a reactant by itself. A window is where growth is self-limited, the metal's share of the deposit is within 9 at.% of the film's, the precursor doesn't go on depositing with its residues, and no foreign solid is named. One is named only if it's favoured at the end of every dose (in unlimited growth, of the precursor's), among the elements and the incomplete set of compounds, nearly all binary, that were calculated. The face also has to hold over one atom a nm² of each of its foreign elements, even if only in whole ligands, so a solid may be favoured within a window too. Of several, the one that gains most for each of its atoms is named, though another may be more stable. Wherever growth passed those tests as self-limited, up to five cycles were also run with the precursor's dose 100 times as long, and likewise with that of any co-reactant with Al or Zn. The precursor's part of a deposit is its metal, and that co-reactant's is all the rest. Unless that part was then under 4.5 atoms a nm², or under 7.5 times the usual growth, whole runs followed with the dose 10 and 100 times as long, and one that swings gives its mean. A rise from one length to the next is steep if each usual dose's length adds over 0.15 atoms a nm², and over a quarter of the usual growth. Growth doesn't count as self-limited where that part passes 45 atoms a nm² (80 for the precursor on a metal, with a co-reactant of Si or B, or with one of Al or Zn where the precursor alone deposits under 0.15) with or after a steep rise, even if it then levels off. Where the hundredfold dose gave under 45, but over 13.5 and over 22.5 times the usual growth, a dose 1,000 times as long was run too, which counts only if its own rise is steep. All those runs start from the clean face, which a longer dose can poison sooner, so a rise can be missed. The amounts are given up to 400 °C, and not for the further runs. All four functionals put every checked deposition from a halide, a carbonyl or RuO4 too far uphill, by about half of its enthalpy's mean size, so a lack of growth, or etching, may be false even where they agree.", "doubt": "The precursor's carbon has no sink in the model's main runs, so any that stays shuts the face, and limits the growth by assumption. A lack of deposition by the precursor alone, or a window's upper end, is therefore no sign that it's stable. In the other limit, if its carbon can also become graphite with no barrier, which may be too easy, the precursor alone first goes on depositing at 550 °C in rev-vdW-DF2. Only bare C atoms and chains become graphite, so any other fragments can jam the face, and delay that by over 100 K.", "rev-vdW-DF2": {"outcomes": {"50 °C": "no growth of CoAl, with solid C favoured", "75 to 225 °C": "no growth of CoAl", "250 to 275 °C": "no growth of CoAl, with solid C favoured", "300 to 350 °C": "no growth of CoAl", "375 to 400 °C": "no growth of CoAl, with solid C favoured", "425 to 475 °C": "self-limited growth, off the film's composition, with solid C favoured; a dose converts or removes nearly all of the main solid within reach, so the amounts may depend on that assumed depth", "500 °C": "self-limited growth, off the film's composition, with solid C favoured", "525 °C": "self-limited growth, off the film's composition", "550 to 650 °C": "self-limited growth"}, "°C": [100, 150, 200, 250, 300, 350, 400], "Co in a cycle": [0, 0, 0, 0, 0, 0.01, 0.067], "Al in a cycle": [0, 0, 0, 0, 0, 0.0085, 0.091], "Co from the precursor alone, with no sink for its carbon": [0, 0, 0, 0, 0, 0, 0], "Co from the precursor alone, if its residues can form solids, and its carbon graphite, with no barrier": [0, 0, 0, 0, 0, 0, 0], "C left in broken ligands by its first dose": [18, 23, 23, 23, 23, 23, 22], "at_400_°C_where_the_cycles_give_no_growth": {"left_on_each_nm2": {"Al*": 13, "AlCl*": 4.9, "CCHCHCC*": 3.6, "CCHCC*": 0.63}, "most_limiting_step": "H2* → H2(g), in the dose and purge of Al(CH3)2Cl. Its barrier on the bare face is 0.04 eV. Made ten times faster both ways, it raises the growth a few cycles later from 0.067 to 0.26, the most of 40 tried that pile up no residue. Over the last 20 of 200 more cycles the mean growth is 0.25 with that haste, and 0.067 without."}}, "r²SCAN+rVV10": {"outcomes": {"50 to 275 °C": "no growth of CoAl", "300 to 325 °C": "no growth of CoAl, with solid C favoured", "350 °C": "no growth of CoAl, with solid Al4C3 favoured", "375 °C": "no growth of CoAl", "400 °C": "self-limited growth, with solid Al4C3 favoured", "425 °C": "self-limited growth, with solid C favoured", "450 °C": "self-limited growth, with solid Al4C3 favoured", "475 to 525 °C": "self-limited growth", "550 to 575 °C": "self-limited growth, off the film's composition", "600 to 650 °C": "self-limited growth, off the film's composition; a dose converts or removes nearly all of the main solid within reach, so the amounts may depend on that assumed depth"}, "°C": [100, 150, 200, 250, 300, 350, 400], "Co in a cycle": [0.0055, 0, 0, 0, 0, 0.028, 0.27], "Al in a cycle": [0.017, 0, 0, 0, 0, 0.095, 0.28], "Co from the precursor alone, with no sink for its carbon": [0, 0, 0, 0, 0, 0, 0], "Co from the precursor alone, if its residues can form solids, and its carbon graphite, with no barrier": [0, 0.011, 0, 0, 0, 0, 0], "still_changing_in_the_last_cycle": "325 °C", "C left in broken ligands by its first dose": [17, 19, 22, 23, 23, 23, 22], "at_375_°C_where_the_cycles_give_no_growth": {"left_on_each_nm2": {"Al*": 13, "AlCl*": 8.7, "CCHCHCC*": 3.5, "C*": 0.57}, "most_limiting_step": "2 C* → C2*, in the dose and purge of Al(CH3)2Cl. Its barrier on the bare face is 1.94 eV. Made ten times faster both ways, it raises the growth a few cycles later from 0.1 to 0.24, the most of 26 tried that pile up no residue. Over the last 20 of 200 more cycles the mean growth is 0.2 with that haste, and 0.1 without."}}, "optB88-vdW": {"outcomes": {"50 °C": "no growth of CoAl, with solid C favoured", "75 to 175 °C": "no growth of CoAl", "200 °C": "no growth of CoAl, with solid C favoured", "225 °C": "no growth of CoAl", "250 to 300 °C": "no growth of CoAl, with solid C favoured", "325 °C": "no growth of CoAl, with solid Al4C3 favoured", "350 to 450 °C": "no growth of CoAl, with solid C favoured", "475 to 500 °C": "self-limited growth, with solid C favoured", "525 to 650 °C": "self-limited growth"}, "°C": [100, 150, 200, 250, 300, 350, 400], "Co in a cycle": [0.0066, 0, 0, 0, 0, 0, 0], "Al in a cycle": [0.0066, 0, 0, 0, 0, 0, 0], "Co from the precursor alone, with no sink for its carbon": [0, 0, 0, 0, 0, 0, 0], "Co from the precursor alone, if its residues can form solids, and its carbon graphite, with no barrier": [0, 0, 0, 0, 0, 0, 0], "still_changing_in_the_last_cycle": "75 to 100 °C", "C left in broken ligands by its first dose": [18, 23, 23, 23, 23, 23, 22], "at_400_°C_where_the_cycles_give_no_growth": {"left_on_each_nm2": {"Al*": 14, "CCHCHCC*": 3.9, "AlCl*": 2.9, "CCHCHCHC*": 0.61}, "most_limiting_step": "H2* → H2(g), in the dose and purge of Al(CH3)2Cl. Its barrier on the bare face is 0.05 eV. Made ten times faster both ways, it raises the growth a few cycles later from 9.6e-08 to 0.088, the most of 53 tried that pile up no residue. Over the last 20 of 200 more cycles the mean growth is 0.11 with that haste, and -4.7e-09 without."}}, "RPBE": {"outcomes": {"50 to 150 °C": "no growth of CoAl, with solid C favoured", "175 °C": "no growth of CoAl", "200 to 525 °C": "no growth of CoAl, with solid C favoured", "550 to 650 °C": "no growth of CoAl"}, "°C": [100, 150, 200, 250, 300, 350, 400], "Co in a cycle": [0, 0, 0, 0, 0, 0, 0], "Al in a cycle": [0, 0, 0, 0, 0.0079, 0, 0], "Co from the precursor alone, with no sink for its carbon": [0, 0, 0, 0, 0, 0, 0], "Co from the precursor alone, if its residues can form solids, and its carbon graphite, with no barrier": [0, 0, 0, 0, 0, 0, 0], "still_changing_in_the_last_cycle": "325 and 450 to 500 °C", "C left in broken ligands by its first dose": [0, 0, 0, 0, 0, 0, 0], "at_400_°C_where_the_cycles_give_no_growth": {"left_on_each_nm2": {"Al*": 5.6, "CCHCHCHC*": 4.1, "AlCl*": 3.5, "CCHCHCC*": 0.77}, "most_limiting_step": "None was confirmed. Making H2* → H2(g) ten times faster both ways raises the growth a few cycles later from -1.4e-07 to 1.8e-06, the most of 56 tried that pile up no residue, but that gain fades. Over the last 20 of 200 more cycles the mean growth is 8.1e-09 with that haste, and about 0 without. No other step was followed so long."}}, "rev-vdW-DF2, if every adsorbate crowds every other": {"50 to 200 °C": "no growth of CoAl", "225 to 275 °C": "no growth of CoAl, with solid C favoured", "300 to 375 °C": "no growth of CoAl", "400 to 475 °C": "self-limited growth, off the film's composition, with solid C favoured", "500 to 525 °C": "self-limited growth, off the film's composition", "550 to 650 °C": "self-limited growth"}, "rev-vdW-DF2, if a metal atom can join or leave the film with one halogen, as at a kink": {"50 °C": "no growth of CoAl, with solid C favoured", "75 to 225 °C": "no growth of CoAl", "250 to 275 °C": "no growth of CoAl, with solid C favoured", "300 to 350 °C": "no growth of CoAl", "375 to 400 °C": "no growth of CoAl, with solid C favoured", "425 to 475 °C": "self-limited growth, off the film's composition, with solid C favoured; a dose converts or removes nearly all of the main solid within reach, so the amounts may depend on that assumed depth", "500 °C": "self-limited growth, off the film's composition, with solid C favoured", "525 °C": "self-limited growth, off the film's composition", "550 to 650 °C": "self-limited growth"}}, "one_simulated_cycle": {"about": "Cycle 33 of rev-vdW-DF2's simulation at 425 °C, on each nm². Only the largest amounts are given.", "doses": [{"dose": "Co(EtCp)2", "gases_given_off_less_taken_up": {"H2(g)": 1.2, "Co(EtCp)2(g)": -0.2}, "left_after_its_purge": {"Al*": 13, "CCHCHCC*": 2.5, "CCHCC*": 2.0, "AlCl*": 1.9, "C2*": 0.06}, "change_in_solids": {"CoAl(s)": 0.32, "Co2Al5(s)": -0.064}}, {"dose": "Al(CH3)2Cl", "gases_given_off_less_taken_up": {"Al(CH3)2Cl(g)": -4.6, "AlCl(g)": 3.9, "H2(g)": 2.0, "CH3(g)": 1.7, "Al(CH3)Cl2(g)": 0.3, "C2H2(g)": 0.13, "Al(CH3)3(g)": 0.053}, "left_after_its_purge": {"Al*": 12, "Al(CH3)*": 5.0, "CCHCHCC*": 3.1, "AlCl*": 1.9, "CCHCC*": 1.2}, "change_in_solids": {"CoAl(s)": 2.1, "Co2Al5(s)": -0.98, "Co2Al9(s)": -0.053}}, {"dose": "H2", "gases_given_off_less_taken_up": {"H2(g)": -4.5, "CH4(g)": 4.1, "C2H4(g)": 2.6, "cyclo[C(CHCH3)CHCHCHCH](g)": 0.031, "C2H2(g)": 0.0068}, "left_after_its_purge": {"Al*": 13, "CCHCHCC*": 2.2, "AlCl*": 1.9, "CCHCC*": 1.6, "C*": 0.61, "C2*": 0.27}, "change_in_solids": {"CoAl(s)": -2.3, "Co2Al5(s)": 1.1, "Co2Al9(s)": 0.054}}]}, "simulated_window_up_to_400_°C": {"rev-vdW-DF2": "none", "r²SCAN+rVV10": "none", "optB88-vdW": "none", "RPBE": "none", "agreement": "No functional has one.", "rev-vdW-DF2, if every adsorbate crowds every other": "none", "rev-vdW-DF2, if a metal atom can join or leave the film with one halogen, as at a kink": "none", "self-limited growth, without the window's other conditions": {"rev-vdW-DF2": "none", "r²SCAN+rVV10": "400 °C", "optB88-vdW": "none", "RPBE": "none"}}}